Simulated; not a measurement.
{"formula": "GdAuTe2", "space_group": "P-42_1m", "property": "magnetic ground state among collinear orders", "method": {"name": "r²SCAN+rVV10", "program": "dft", "known_error": "On compounds whose moments are Gd's in our tests, it told rightly whether a magnet has a net moment or is an antiferromagnet in 74 of 88, and gave a net moment to 14 of the 68 antiferromagnets. Its competing phases and elements may have used any of our builds. Put on one zero, their energies agreed within 0.13 meV per atom in nine of ten, but about one magnetic run in fifty ended in another state."}, "notes": ["The moments are spins alone, and a site's is that within a sphere whose radius is about 0.4 of its atom's shortest bond.", "The values with spin–orbit coupling rest on a further run, with no atom moved and the spins started along c. All the others leave it out.", "Without spin–orbit coupling, a narrow gap in r²SCAN+rVV10 of a compound of Sb, Te, Hg or Tl can be too wide as well as too narrow.", "With spin–orbit coupling a gap in r²SCAN+rVV10 is usually too narrow, so it needn't be nearer the real one than the gap without."], "caution": "Some of these results are doubtful; see the notes after them.", "structure": {"cell": {"a": 6.829, "c": 4.93}, "sites": [["Gd", "2c", 0, 0.5, 0.1729], ["Au", "2a", 0, 0, 0], ["Te", "4e", 0.1998, 0.6998, 0.6994]], "relaxed_in": "r²SCAN+rVV10", "starting_structure": "a calculated one from the Alexandria database"}, "values": {"magnetic_order": "antiferromagnetic", "kind_of_order_is_decided_in_this_method": false, "net_moment_μB_per_formula_unit": 0.0, "site_moments_μB": {"Gd": [7.02, -7.02]}, "with_spin_orbit": {"sizes_of_spin_moments_μB": {"Gd": 6.99}}, "without_it_on_the_same_k_points": {"sizes_of_spin_moments_μB": {"Gd": 7.01}}, "list_of_orders": [{"order": "the ground state's order (spins opposed in all of the Gd–Gd pairs at 4.93 Å, half at 5.12 Å, half at 5.81 Å and half at 6.83 Å)", "energy_meV_per_magnetic_atom": -0.5}, {"order": "spins opposed in all of the Gd–Gd pairs at 4.93 Å, half at 5.12 Å, half at 5.81 Å and all at 6.83 Å", "energy_meV_per_magnetic_atom": -0.3}, {"order": "spins opposed in none of the Gd–Gd pairs at 4.93 Å, half at 5.12 Å, half at 5.81 Å and half at 6.83 Å", "energy_meV_per_magnetic_atom": -0.1}, {"order": "parallel spins", "energy_meV_per_magnetic_atom": 0}]}, "ground_state": {"method": "r²SCAN+rVV10", "program": "dft", "energy_above_hull_meV_per_atom": 59}, "notes_on_the_results": {"notes": ["By their coarse meshes of k-points, the list's energies can be several meV off.", "The magnetic order is undecided, since the lowest states are too close to rank with confidence. One of them has a net moment of 7.0 μB per formula unit, and the values are for another. Spins are opposed in all of the Gd–Gd pairs at 4.93 Å and in half at 5.12 Å.", "This is the lowest state found from eight collinear starts. The list's distances and energies, per Gd, are from rougher runs with fewer k-points, on the structure relaxed from parallel spins. With the full k-points, and relaxed only where that promised a gain, this state lies 0.5 meV per Gd below parallel spins. Relaxing this order promised next to no gain, so its structure is the one to which the parallel start relaxed. The gap depends on the order: in r²SCAN+rVV10 and on the same k-points, another state, with a net moment of 7.0 μB per formula unit, has a gap that is 0.14 eV narrower. The list leaves out further states, from +0.6 up.", "The ground state's band edges weren't searched for again with spin–orbit coupling, so its gap with that may be too wide."]}}